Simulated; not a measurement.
{"formula": "Nd2CuO4", "space_group": "I4/mmm", "property": "the electronic and static permittivities, Born charges and optical vibrations at Γ", "method": {"name": "the dielectric response, starting from the crystal as relaxed in r²SCAN", "program": "our DFT code", "run_in": "PBEsol+U", "as_run": ["Perturbation theory here doesn't take r²SCAN with spin, so the crystal was relaxed again in PBEsol+U, with a U of 7 eV on Cu. Its cell is then 1.5% smaller, and its gap on the k-mesh is 0.31 eV."], "by_quantity": ["birefringence: PBEsol+U, of the electrons alone, at long wavelengths, on the crystal relaxed again in that, with a U of 7 eV on Cu; in size", "electronic permittivity, static permittivity: PBEsol+U, on the crystal relaxed again in that, with a U of 7 eV on Cu", "refractive index: PBEsol+U, of the electrons alone, at long wavelengths, on the crystal relaxed again in that, with a U of 7 eV on Cu"], "in_general": "Perturbation theory gives the electronic permittivity and Born charges, without dispersion corrections. Where it can't take the ground state's functional, the crystal is relaxed in another. Harmonic vibrations give the ions' part. Against measurements, r²SCAN's electronic permittivity was typically 5% off (HSE06's 2%), at worst 31% high or 66% low, and the top frequency 3%. Across 120 crystals, r²SCAN's static permittivity was typically 4% off below 20, and 21% above. Our DFT code gives the electrons' response and force constants. A repeat uses VASP. Our own scripts take slopes where VASP gives only forces or Berry phases, impose symmetry and sum rules, find the modes, and apply Gonze and Lee's formulas.", "caveats": ["In our tests on other crystals, without a U, PBEsol's electronic permittivity was typically 10% above measurement, and more at narrow gaps.", "Our PAW files hold the 4f electrons of Nd in the core, as those of a trivalent ion, so its 4f moments and levels are left out unless a method treats that shell by name."]}, "notes": ["Our DFT code calculated the response to a field and the vibrations at Γ by perturbation theory in PBEsol+U, for the relaxed crystal, in its magnetic order and averaged over that order's domains."], "values": {"electronic_permittivity": 6.93, "static_permittivity": 19.1, "refractive_index": 2.632, "birefringence": 0.705, "lowest_optical_vibration_at_Γ_in_cm⁻¹": 122, "highest_vibration_at_Γ_without_the_longitudinal_shift_in_cm⁻¹": 506, "highest_vibration_at_Γ_with_the_longitudinal_shift_in_cm⁻¹": 577}, "structure": {"cell": {"a": 3.947, "c": 12.282}, "sites": [["Nd", "4e", 0, 0, 0.3509], ["Cu", "2a", 0, 0, 0], ["O", "4c", 0, 0.5, 0], ["O", "4d", 0, 0.5, 0.25]], "relaxed_in": "r²SCAN", "starting_structure": "a measured one from the Crystallography Open Database"}, "notes_on_the_results": {"notes": ["Perturbation theory here doesn't take r²SCAN with spin, so the crystal was relaxed again in PBEsol+U, with a U of 7 eV on Cu. Its cell is then 1.5% smaller, and its gap on the k-mesh is 0.31 eV. In our tests on other crystals, without a U, PBEsol's electronic permittivity was typically 10% above measurement, and more at narrow gaps.", "Electronic permittivity ε∞, with the ions held: 8.10 in the plane of a and b and 4.58 along c, with a mean of 6.93. Well below the gap and above the vibrations, the mean gives a refractive index of 2.632, and the birefringence is 0.705, with the lower index for a field along c.", "Born charges in e, as means over directions: Nd +3.99, Cu +2.06 (principal values +0.62, +2.79 and +2.79), O1 −2.39 (principal values −3.23, −2.03 and −1.92), O2 −2.63 (principal values −2.82, −2.82 and −2.23).", "Static permittivity, with the ions free and the cell held: 21.6 in the plane of a and b and 14.1 along c, with a mean of 19.1. Of the 12.2 that the ions add to the mean, 4.07 comes from the vibration at 268 cm⁻¹ (kinetic energy 81% O and 18% Cu), 2.71 from that at 258 cm⁻¹ (85% O) and 2.41 from that at 122 cm⁻¹ (52% Cu, 27% O and 22% Nd). The polar vibrations' mean frequency, weighted by what each adds and taken over inverse squares, is 203 cm⁻¹.", "Optical vibrations at Γ, without the longitudinal shift, in cm⁻¹: 122* (×2), 122 (×2), 129*, 227, 258*, 261, 268* (×2), 350, 364* (×2), 503* (×2), 503*, 506 (×2). Those marked * are infrared-active. The lowest one's kinetic energy is 52% Cu, 27% O and 22% Nd, and the highest one's 99% O. With the field that a long polar wave brings, the highest frequency in any direction is 577 cm⁻¹, and that vibration's kinetic energy is 85% O and 11% Cu."]}, "run_times": {"this_calculation": ["Our DFT code, PBEsol+U single point, 6 runs (14 atoms, spin-polarised): from 7 s (36 k-points, light settings) to 22 s (288 k-points) on 4 vCPUs (Intel Xeon), summing to 77 s.", "Our DFT code, PBEsol+U search for the lowest filling of the orbitals, 2 runs (14 atoms, 3×3×3 k-mesh, spin-polarised, light settings): 6 to 10 s each on 4 vCPUs (Intel Xeon).", "Our DFT code, PBEsol+U relaxation (14 atoms, 120 k-points, spin-polarised, 6 steps): 20 s on 16 vCPUs (AMD EPYC).", "Our DFT code, PBEsol+U single point with band energies, 3 runs (14 atoms, 200 k-points, spin-polarised): from 6 s (bands at 33 k-points) to 12 s (bands at 44 k-points) on 16 vCPUs, summing to 30 s.", "Our DFT code, PBEsol+U DFPT Γ-point phonons, permittivity and Born charges with their ground state (14 atoms, 200 k-points, 800-point k-mesh for the field's response in a reduced basis, spin-polarised): 13 min on 16 vCPUs (Intel Xeon).", "Together these used 3.9 vCPU-hours."]}}